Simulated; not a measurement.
{"formula": "KSrMnCl5", "space_group": "C2/c", "property": "refractive index and optical absorption", "method": {"name": "r²SCAN+U+rVV10 by independent particles, moved to HSE06's gap, without excitons, local fields, phonons or spin–orbit coupling", "program": "dft", "known_error": "We have no test on magnets, and in our tests on 54 other crystals with direct gaps over 1.2 eV, it missed the refractive index measured below the gap by 3% on average."}, "notes": ["In a magnet one shift for all transitions is crude, and those within an ion's own shell, which colour many such crystals, are missing.", "The onsets share the error of HSE06's gap. We have no test on such salts of divalent manganese, and in our tests on ten ionic halides without moments, to which it gave 4 to 6 eV, HSE06 was 1.1 to 2.6 eV narrower than the measured band gap.", "The remaining notes are on the crystal's structure and ground state.", "In our tests on five chlorides and bromides, the gap in r²SCAN with a U was up to 1.5 eV too narrow.", "r²SCAN+U+rVV10 can choose the wrong magnetic order, or give one to a crystal that really has none."], "caution": "The crystal's structure or ground state is in some doubt; see the notes after the results.", "structure": {"cell": {"a": 8.909, "b": 12.252, "c": 9.806, "beta": 111.55}, "sites": [["K", "4e", 0, 0.3544, 0.25], ["Sr", "4a", 0, 0, 0], ["Mn", "4e", 0, 0.6815, 0.25], ["Cl", "4e", 0, 0.1072, 0.25], ["Cl", "8f", 0.1358, 0.2056, 0.6369], ["Cl", "8f", 0.1657, 0.4343, 0.9417]], "relaxed_in": "r²SCAN+U+rVV10 (U = 1.7 eV on Mn)", "starting_structure": "a calculated one from the Alexandria database"}, "values": {"refractive_index_at_long_wavelengths": 1.61, "electronic_permittivity": 2.58, "refractive_index_at_589_nm": 1.63, "refractive_index_at_589_nm_by_polarisation": {"nearly perpendicular to the bc plane": 1.62, "at 4° from c": 1.63, "along b": 1.63}, "birefringence_at_long_wavelengths": 0.016, "birefringence_at_589_nm": 0.017, "abbe_number": 45, "onset_of_direct_absorption_at_1_per_μm_eV": 5.8, "onset_above_band_gap_eV": 0.19, "onset_of_direct_absorption_at_10_per_μm_eV": 6.74, "direct_absorption_at_589_nm_per_μm": 0, "efficiency_of_an_ideal_solar_cell_0.5_μm_thick_by_direct_absorption_percent": 0.0}, "ground_state": {"method": "r²SCAN+U+rVV10", "program": "dft", "energy_above_hull_meV_per_atom": 91, "magnetic_order": "ferromagnetic", "kind_of_order_is_decided_in_this_method": false}, "notes_on_the_results": {"notes": ["Every transition is moved up by 0.83 eV, which makes the least direct gap 5.60 eV, as in HSE06. That is also its band gap.", "The transition across r²SCAN+U+rVV10's least direct gap, at Γ, is allowed: its Kane energy 2|p|²/m is 1.16 eV, as a mean over polarisations.", "Some polarisation reaches 1 per μm at 5.67 eV, and at 5.84 eV all of them do, a spread of 0.17 eV. The first polarisation lies at 5° from a and the last along b, 90° apart.", "Up to 13 eV, the mean ε₂, smoothed by 0.1 eV, has peaks of 1.8 at 7.3 eV and 3.5 at 9.2 eV.", "The remaining notes are on the crystal's structure and ground state.", "The magnetic order is undecided, since the lowest states are too close to rank with confidence.", "The gap depends on the order: in r²SCAN+U+rVV10 and on the same k-points, another state, with opposed spins and no net moment, has a gap that is 0.26 eV wider."]}, "run_times": {"this_property": ["HSE06 single point with band energies (16 atoms, 12 k-points, bands at 4 k-points, spin-polarised): 32 s on 16 vCPUs (Intel Xeon).", "r²SCAN+U+rVV10 single point with independent-particle optics (16 atoms, 84 k-points, 181 bands, k·p interpolation between the k-points, spin-polarised): 2.1 min on 16 vCPUs (Intel Xeon).", "r²SCAN+U+rVV10 single point with independent-particle optics (16 atoms, 84 k-points, 1 k-point for the optics, 68 empty bands, spin-polarised): 73 s on 16 vCPUs (Intel Xeon).", "Together these used 61 vCPU-minutes."]}}